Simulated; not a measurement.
{"formula": "Y3Ga5O12", "space_group": "Ia-3d", "property": "relaxed structure and ground state", "method": {"name": "vdW-DF2", "program": "VASP 6.6.1", "in_general": "The crystal is relaxed with density functional theory in VASP, a plane-wave PAW code, using vdW-DF2, a nonlocal van der Waals functional, with spin. DFT starts from a learned potential's guess (PET-MAD or PET-OMat) where that lies near the starting structure, and from the starting structure too where the guess goes far. A few collinear magnetic orders are tried wherever a moment survives, and the relaxation keeps the starting symmetry unless such an order lowers it. All this is at 0 K, for perfectly ordered crystals, without zero-point energy, spin–orbit coupling or a Hubbard U. VASP gives the energies, forces and stresses, and our own optimiser moves the atoms and the cell, with the stress corrected for the finite cutoff."}, "structure": {"cell": {"a": 12.614}, "sites": [["Y", "24c", 0.125, 0, 0.25], ["Ga", "16a", 0, 0, 0], ["Ga", "24d", 0.375, 0, 0.25], ["O", "96h", 0.0266, 0.0558, 0.6508]], "relaxed_in": "vdW-DF2", "starting_structure": "a measured one from the Crystallography Open Database", "before_relaxation": {"space_group": "Ia-3d", "cell": {"a": 12.273}, "sites": [["Y", "24c", 0.125, 0, 0.25], ["Ga", "16a", 0, 0, 0], ["Ga", "24d", 0.375, 0, 0.25], ["O", "96h", 0.0274, 0.0546, 0.6493]]}}, "values": {"volume_Å3_per_atom": 12.54, "density_g_per_cm3": 5.34, "formation_energy_eV_per_atom": -2.748, "band_gap_eV": 3.02, "least_direct_gap_eV": 3.02, "magnetic_order": "none"}, "measured": ["Measured at an unlisted temperature: a = 12.273 Å (Nakatsuka et al., Acta Crystallographica B, 1995; COD 2101373). The relaxed volume is 8.6% larger. In the measured cell, the relaxed fractional coordinates put every atom within 0.03 Å of its measured place."], "notes_on_the_results": {"notes": ["Relaxed Y₃Ga₅O₁₂: space group Ia-3d, 80 atoms in the primitive cell, 12.54 Å³ per atom, 5.34 g/cm³", "Neighbours: Y has 8 O (4 at 2.39 and 4 at 2.49 Å). Ga1 has 6 O at 2.06 Å [GaO₆ octahedron, angles 84 to 96°]. Ga2 has 4 O at 1.90 Å [GaO₄ tetrahedron, angles 98 to 115°]. O has 2 Ga at 1.90 and 2.06 Å (126° apart) and 2 Y at 2.39 and 2.49 Å. The shortest Y–Ga distance is 3.15 Å, Ga–Ga 3.53 Å and Y–Y 3.86 Å.", "Formation energy: −2.748 eV per atom, from hcp Y (space group P6_3/mmc), α-Ga (space group Cmce) and O₂ molecules.", "Magnetism: no moments survive from a start with parallel spins.", "Band gap (vdW-DF2): 3.02 eV, direct, at Γ."]}, "run_times": {"this_calculation": ["The learned potential PET-MAD, first guess at the structure, which DFT may not use (80 atoms): 13 s on 4 vCPUs (AMD EPYC).", "VASP, vdW-DF2 single point, 2 runs (80 atoms): 11 min (3×3×3 k-mesh) and 13 min (2×2×2 k-mesh, spin-polarised, light settings) on 32 vCPUs.", "The learned potential PET-OMat, finite-difference Hessian to precondition DFT's relaxation (80 atoms): 11 s on 4 vCPUs (Intel Xeon).", "VASP, vdW-DF2 relaxation (80 atoms, 2×2×2 k-mesh, 17 steps): 2.6 h on 32 vCPUs (Intel Xeon).", "VASP, vdW-DF2 single point with band energies (80 atoms, 3×3×3 k-mesh, bands at 10 k-points): 47 min on 32 vCPUs (Intel Xeon).", "Together these used 120 vCPU-hours."]}}